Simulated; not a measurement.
{"formula": "NiAsP", "space_group": "Pmn2_1", "property": "optical response and colour of a metal", "method": {"name": "r²SCAN", "program": "dft", "known_error": "In our tests on 21 metals, its reflectance near 633 nm missed the measured one by 4 percentage points in the median, but by 19 to 28 in copper, TiN and AuAl₂, and in an earlier test by 38 in VN."}, "notes": ["The spectrum is that of independent particles, without local fields or spin–orbit coupling. The free electrons' damping isn't calculated, but taken as 0.1 eV. The transitions between bands are smeared by 0.1 eV, and their lifetimes, which would smooth peaks and dips, are left out.", "A reflectance is a flat surface's at normal incidence, and the colour is that of its mirror reflection in daylight. They and ε are means over polarisations. The film is free-standing and has that mean ε, and the sunlight is AM1.5G. The sphere is far smaller than the wavelength, and a value for a range is a mean over photon energy.", "The lowest plasmon is taken as the first energy at which ε₁ rises through zero with an ε₂ under 2, or under 5 if that zero is sharp. The strongest peak of energy loss can lie far higher. Over 8 eV ε₁ often grazes zero, so the plasmon can be many eV wide, and another zero could have counted. Its energy hasn't been tested against measurement."], "structure": {"cell": {"a": 3.512, "b": 4.56, "c": 5.609}, "sites": [["Ni", "2a", 0, 0.2321, 0], ["As", "2a", 0, 0.4512, 0.3785], ["P", "2a", 0, 0.0453, 0.6302]], "relaxed_in": "r²SCAN", "starting_structure": "a calculated one, made by putting other elements into a structure from the Materials Project or the Crystallography Open Database and relaxing it with the learned potential PET-OMat"}, "values": {"unscreened_plasma_energy_of_free_electrons_eV": 3.46, "least_unscreened_plasma_energy_over_polarisations_eV": 3.12, "polarisation_of_plasmon_and_onset": "along a", "lowest_plasmon_eV": 21.28, "interband_onset_eV": null, "reflectance_percent": {"450 nm": 57, "550 nm": 57, "633 nm": 58, "650 nm": 58}, "permittivity_at_633_nm": {"ε1": 12, "ε2": 32}, "interband_ε2": {"0.5 eV": 14, "0.75 eV": 12, "1 eV": 13, "1.25 eV": 23, "1.5 eV": 24, "2 eV": 31, "3 eV": 26, "5 eV": 8.8}, "colour_CIELAB": {"L*": 80, "a*": 0, "b*": 0, "C*": 0}, "sunlight_absorbed_by_an_opaque_piece_percent": 45, "daylight_through_a_10_nm_film_percent": 14, "width_of_hyperbolic_range_eV": 0.0, "absorption_of_a_small_sphere_in_water_um2_per_um3": {"400 to 700 nm": 8.4, "700 to 1350 nm": 2.6}, "mean_interband_ε2_from_800_to_2500_nm": 17}, "ground_state": {"method": "r²SCAN", "program": "dft", "energy_above_hull_meV_per_atom": 21, "magnetic_order": "none"}, "notes_on_the_results": {"notes": ["The free electrons' plasma energy is 3.46 eV (4.0 along a, 3.1 along b and 3.2 along c). The plasmon is given for light polarised along a, where the crystal conducts best. That polarisation's ε₁ first rises through zero at 0.74 eV, but with an ε₂ of 18 that is too damped to count as a plasmon. The lowest zero that is sharp, or has little loss, is the plasmon at 21.28 eV.", "Up to 8 eV, the mean ε₂ of the transitions between bands has a local peak of 33 at 1.9 eV. For light polarised along a, the ε₂ of the transitions between bands is already over 1 at 0.3 eV, the lowest energy that is looked at, so no onset is given. A clear window, in which it stays under 1 just above the plasmon, is looked for only where the plasmon lies under 5 eV.", "At 633 nm, depending on the polarisation, it reflects 60% along a, 59% along b and 54% along c, a contrast of 6 points.", "The absorption of a small sphere of it in water has no strong, clear peak between 0.5 and 5 eV, but rises to 63 μm² per μm³ by 5 eV. The sphere's plasmon needs ε₁ near −3.5 and a small ε₂.", "From 6.80 eV to 7.46 eV, ε₁ is negative for one polarisation and positive for another, and that is the widest of several such stretches. But to count as hyperbolic it has to be larger in size than ε₂ in both, and no such range is 0.05 eV wide. Within that stretch it comes nearest at 7.20 eV, where ε is 1.4 + 5.4i along a, −3.4 + 6.1i along b and 0.42 + 6.7i along c."]}, "run_times": {"this_property": ["r²SCAN single point with independent-particle optics (6 atoms, 630 k-points, 315-point k-mesh for the optics, 78 bands, k·p interpolation between the k-points): 70 s on 4 vCPUs (AMD EPYC)."]}}